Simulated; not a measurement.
{"step": "SiI3N(C(CH3)(NCH3))(CH3)* → Me-amd* + SiI3*", "abbreviations": {"Me-amd": "N,N'-dimethylacetamidinate, C4H9N2"}, "face": "CoSi₂(111)", "about": "Part of a network of reactions for the thermal atomic layer deposition of CoSi2 on itself. In rev-vdW-DF2 it had the lowest surface energy of 18 endings of 9 low-index faces that aren't polar, each in its smallest cell, at chemical potentials midway between those of the film's equilibria with its two neighbouring solids. In rev-vdW-DF2's tests of this slab with Cl, CO and an adatom, a finer k-mesh than the energies' moved an energy of adsorption by up to 0.02 eV (1.6%), a wider cell (where the site was the same) by 0.01 eV (1.2%), and more held layers by 0.09 eV (7.5%), where the percentages are of those energies' mean size.", "method": "Plane-wave PAW DFT in our DFT code. rev-vdW-DF2 made the structures and vibrations, from starts that learned potentials proposed, and r²SCAN+rVV10, optB88-vdW and RPBE are single points on those structures. optB88-vdW is close kin to rev-vdW-DF2, so their agreement shows little, and RPBE has no dispersion, so it binds large fragments too weakly. A star marks what is adsorbed. Each fragment is alone in its cell on a clean face, where a film that grows is crowded and rough. Energies are electronic, with no zero-point energy unless they say so. The slab is Co48Si96, with its lowest 72 atoms held, in a cell of 1.49 nm² by 30 Å, with a dipole correction. Its k-mesh is 2×2 shifted for structures and 3×3 shifted for energies, which are extrapolated from a Gaussian smearing of 0.2 eV. Each energy had a search for lower electronic states. rev-vdW-DF2's also tested for a magnet, and the other methods have spin only where it found one. Wavenumbers are with the slab held still, so by the reduced mass the stretch of a bond to one of its atoms is too low, by up to about half where that atom is much the lighter. Reactants and products are each at their lowest found, and apart, from runs that aren't among those timed here. For a metal complex that any cycle doses, a whole silane, H2, O2, O3 and N2O, that is only among the forms in which it lands from the gas. Free molecules and solids were relaxed in rev-vdW-DF2 too, in cells and meshes of their own, and each method has one cutoff for them and the slab. Atoms count as bonded within 1.22 times the sum of their covalent radii plus 0.1 Å, and hollows of different stacking aren't told apart.", "search": "The learned potential PET-MAD began 36 scans and 80 guesses with the bonds half made, and refined the lowest. Another learned potential climbed from 32 copies of the lowest tops. DFT tried 4 of the lowest paths, and a lower one may exist. Moves between sites and conformers are taken to be faster than the step. One calculator jumped between all these structures, which is the likely cause of any warning on its trajectory's energy.", "known_errors": ["Against 15 barriers of small molecules on Ru, Rh, Ir and NiAl, derived from measurements (three are those of functionals that match molecular beams, one of them RPBE), the mean absolute error was 0.41 eV (46% of the mean size) in rev-vdW-DF2, 0.50 (55%) in r²SCAN+rVV10, 0.35 (39%) in optB88-vdW and 0.16 (18%) in RPBE. On average rev-vdW-DF2 put the 7 from the gas 0.56 eV (77%) too low, the 5 splittings on the surface 0.29 eV (31%) too low and the 3 recombinations 0.28 eV (22%) too high. In rev-vdW-DF2, 29 differences between them of over 0.2 eV (0.87 on average) were 58% off, and 86% had the right sign. So rev-vdW-DF2 missed our pass mark (0.2 eV and 25%, with differences under 50% off and 85% right in sign). RPBE met it. Trends between faces are barely tested. No measured case had a halogen, a precursor or a large ligand, or was on Mo or a silicide.", "A random 162 steps were searched again on PET-MAD alone, about three times as hard and from another seed. In rev-vdW-DF2 its top was over 0.1 eV lower (about 14% of a typical barrier) in 24, and that much higher in 11. Only 10 of the lower ones were converged saddles that lead to the products, and those were at most 0.5 eV lower.", "As a test of the program alone, VASP made r²SCAN+rVV10 single points on the same structures for 1099 steps of smaller fragments without spin. Its barriers differed from our DFT code's by a mean 0.004 eV (0.6% of their mean size), and by at most 0.03."], "outcome": "On the lowest proposed path DFT couldn't converge this step's saddle, so the barrier is only an estimate, which may be too high or too low. The top is no stationary point: DFT relaxed it with its reacting coordinates held where PET-MAD's path was highest, and with springs on any other bond within the adsorbate that was about to part. Its distances from the slab were held too, as a first relaxation slid away from that point or was otherwise unsound. ", "reaction_energy_eV": {"rev-vdW-DF2": -1.61, "r²SCAN+rVV10": -1.84, "optB88-vdW": -1.44, "RPBE": -1.08, "range": "0.76 eV, 51% of their mean size (0.40 eV without RPBE)", "signs": "agree"}, "in_rev-vdW-DF2": {"apart": {"SiI3N(C(CH3)(NCH3))(CH3)*": "N to 1 Si", "Me-amd*": "N to 1 Co; N to 1 Si", "SiI3*": "I to 1 Si (×3); Si to 1 Co and 3 Si"}, "at_the_top": {"bonds_to_the_slab_Å": {"N5–Si(s)": [1.85]}, "own_bonds_Å": {"C1–N5": 1.48, "N5–C6": 1.36, "C6–C7": 1.49, "C6–N11": 1.33, "N11–C12": 1.46, "N11–Si16": 2.0, "Si16–I17": 2.46, "Si16–I18": 2.44, "Si16–I19": 2.49}, "bader_charge_e": -0.22, "bader_charges_e": {"C1": 0.3, "N5": -1.36, "C6": 1.02, "C7": -0.0, "N11": -1.38, "C12": 0.28, "Si16": 1.75, "I17": -0.35, "I18": -0.36, "I19": -0.44}, "work_function_eV": {"clean": 5.15, "with_it": 4.27}, "largest_move_of_a_slab_atom_Å": 0.14, "wavenumbers_cm-1": "17i 20 28 31 42 46 53 71 89 98 102 127 137 151 184 198 228 254 268 269 317 354 363 382 425 466 575 603 816 929 987 1045 1055 1090 1096 1127 1141 1322 1348 1363 1391 1403 1415 1429 1433 1437 1445 1494 2891 2912 2919 2969 2995 3001 3012 3038 3054", "structure_Å": "C1 0.00 0.00 2.56; H2 0.90 -0.60 2.36; H3 -0.14 0.13 3.65; H4 0.14 1.00 2.12; N5 -1.23 -0.57 1.98; C6 -1.88 -1.52 2.71; C7 -1.09 -2.61 3.34; H8 -0.91 -3.39 2.57; H9 -0.10 -2.24 3.63; H10 -1.57 -3.06 4.21; N11 -3.20 -1.45 2.86; C12 -3.93 -0.20 2.71; H13 -3.24 0.61 2.42; H14 -4.41 0.04 3.68; H15 -4.72 -0.29 1.94; Si16 -4.38 -2.94 3.46; I17 -6.77 -2.51 3.05; I18 -3.63 -5.21 2.98; I19 -4.13 -2.57 5.90; Si(s) -1.38 -0.61 0.14"}}, "notes": ["SiI3N(C(CH3)(NCH3))(CH3)* is taken as it lands from the gas, with no full bond from its Si to the slab. A form with one may be much lower, and may be the one in which it lands on another face.", "Whatever has over nine atoms other than H is in a wider cell than the rest. Each energy is taken against its own cell's clean slab.", "In RPBE the reactant lies above the free molecule at this structure, so that method's rates here mean little."], "run_times": ["a search for a fragment's poses with the learned potential PET-MAD (163 atoms): 2,286 s on 16 vCPUs (AMD EPYC).", "a search for a step's saddles with the learned potential PET-MAD (163 atoms): 9,732 s on 16 vCPUs (Intel Xeon).", "rev-vdW-DF2 search for a saddle and its ends in our DFT code, with the learned potential PET-MAD choosing the steps (163 atoms): 15,639 s on 16 vCPUs (Intel Xeon).", "rev-vdW-DF2 relaxation of a slab in our DFT code (144 atoms): 66 s on 16 vCPUs (AMD EPYC).", "rev-vdW-DF2 single point on a slab in our DFT code, with a search for lower electronic states, 3 runs (144 to 163 atoms): 41 to 1,066 s each on 16 vCPUs (AMD EPYC).", "r²SCAN+rVV10 single point on a slab in our DFT code, with a search for lower electronic states, 2 runs (144 to 163 atoms): 256 to 796 s each on 16 vCPUs (AMD EPYC, Intel Xeon).", "optB88-vdW single point on a slab in our DFT code, with a search for lower electronic states, 2 runs (144 to 163 atoms): 76 to 118 s each on 16 vCPUs (AMD EPYC).", "RPBE single point on a slab in our DFT code, with a search for lower electronic states, 2 runs (144 to 163 atoms): 65 to 311 s each on 16 vCPUs (AMD EPYC, Intel Xeon).", "searches for saddles and their ends with a learned potential, and not DFT (163 atoms): 20 s on one shared H100.", "rev-vdW-DF2 relaxation of a held top in our DFT code, with the learned potential PET-MAD choosing the steps (163 atoms): 232 s on 16 vCPUs (Intel Xeon).", "rev-vdW-DF2 force constants of an adsorbate by finite differences in our DFT code, 4 runs (163 atoms): 817 to 2,078 s each on 16 vCPUs (AMD EPYC, Intel Xeon)."]}